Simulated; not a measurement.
{"formula": "ZrNi5", "space_group": "F-43m", "property": "the elastic constants, and the bulk, shear and Young's moduli, in HSE06+D3", "method": {"name": "small strains in HSE06, starting from the crystal as relaxed in HSE06+D3", "program": "dft", "run_in": "HSE06+D3", "in_general": "The crystal is relaxed in HSE06, with D3 dispersion if its ground state is in HSE06+D3 or has layers, chains or molecules, and strained slightly along each independent direction, in its magnetic order. Each cell's atoms are relaxed on a coarse k-mesh, and r²SCAN's change of stress on a fine one corrects for that, except in magnetic, correlated or nearly gapless insulators. The moduli are Hill's means at 0 K. The DFT code relaxes the crystal and each strained cell's atoms, and gives the stresses. Our own scripts combine them and fit the constants.", "caveats": ["Those differ slightly, which adds to the error of any difference between the runs, and can by itself fail a check."]}, "caution": "Some of these results are doubtful; see the notes after them.", "values": {"bulk_modulus_in_HSE06+D3_in_GPa": null, "shear_modulus_in_HSE06+D3_in_GPa": null, "Young's_modulus_in_HSE06+D3_in_GPa": null}, "structure": {"cell": {"a": 6.586}, "sites": [["Zr", "4a", 0, 0, 0], ["Ni", "4c", 0.25, 0.25, 0.25], ["Ni", "16e", 0.6229, 0.6229, 0.6229]], "relaxed_in": "HSE06+D3", "starting_structure": "a calculated one from the Materials Project"}, "notes_on_the_results": {"notes": ["There are no reliable elastic constants in HSE06+D3. A strained cell lies 19.6 meV per atom lower than it would if its stress were linear in the strain, so the stresses give no reliable elastic constants. That can happen where a strain lets an open shell's orbitals or spins settle into another state, or where the crystal is near an instability.", "A linear fit to the stresses all the same gives, in GPa, C₁₁ = 306, C₁₂ = 142, C₄₄ = 120 (atoms relaxed under strains of about 2%). Hill's mean of those gives a bulk modulus of 196 GPa and a shear modulus of 103 GPa. These numbers may be far off, and don't count as results."]}, "run_times": {"this_calculation": ["r²SCAN+rVV10 relaxation in a fixed cell for the elastic constants, 6 runs (6 atoms, 15×15×15 k-mesh, spin-polarised): from 76 s (3 steps) to 8.7 min (4 steps) on 16 vCPUs, summing to 27 min.", "HSE06+D3 relaxation in a fixed cell for the elastic constants, 3 runs (6 atoms, 6×6×6 k-mesh, spin-polarised): from 2.1 min (3 steps) to 13 min (5 steps) on 16 vCPUs, summing to 28 min.", "r²SCAN+rVV10 single point for the elastic constants, 10 runs (6 atoms, spin-polarised): from 8 s to 41 s (both of those: 6×6×6 k-mesh) on 4 vCPUs (Intel Xeon), summing to 3.0 min.", "r²SCAN+rVV10 single point for the elastic constants, 6 runs (6 atoms, 15×15×15 k-mesh, spin-polarised): 16 s to 3.3 min each on 16 vCPUs, summing to 8.6 min.", "HSE06+D3 single point for the elastic constants, 2 runs (6 atoms, 7×7×7 k-mesh, spin-polarised): 7.9 to 9.6 min each on 16 vCPUs (AMD EPYC).", "Together these used 22 vCPU-hours."]}}